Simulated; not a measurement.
{"formula": "GeSb4S7", "space_group": "P2_1/m", "property": "large polarons", "method": {"name": "r²SCAN+rVV10, by Fröhlich's model and Feynman's solution of it, from the band masses, the Born charges and the vibrations at Γ, with the response to a field in r²SCAN", "program": "dft", "known_error": "In our tests on six simple semiconductors and halides, the electrons' coupling lay within 20% of the value that follows from measurements in five (listed by Devreese, arXiv:cond-mat/0004497) and was half of it in CuCl (whose measured phonon we took from memory), and holes, edges of d or f bands and compounds of Pb, Bi or Po weren't tested."}, "notes": ["Spin–orbit coupling is left out. Where an edge is made of the levels of Sb, other than s levels, it can change that carrier's mass severalfold, and the other values change with the mass.", "Masses are in electron masses, at the polar phonons' energy from each band edge, and α is the Fröhlich coupling. The model leaves out short-range forces, which can trap a carrier whatever its α.", "Here k is in the reciprocal vectors of the cell that is given.", "The remaining notes are on the crystal's structure and ground state.", "The gap in r²SCAN+rVV10 is typically 20 to 30% too narrow, by our tests."], "caution": "Some of these results are doubtful; see the notes after them.", "values": {"electron_frohlich_coupling": 1.11, "electron_polaron_binding_meV": 28, "electron_polaron_mass_m_e": 0.47, "hole_frohlich_coupling": 1.88, "hole_polaron_binding_meV": 47, "hole_polaron_mass_m_e": 1.8, "mean_longitudinal_polar_phonon_meV": 25}, "structure": {"cell": {"a": 11.343, "b": 3.814, "c": 13.97, "beta": 104.97}, "sites": [["Ge", "2e", 0.1377, 0.25, 0.2924], ["Sb", "2e", 0.4245, 0.25, 0.8759], ["Sb", "2e", 0.555, 0.25, 0.613], ["Sb", "2e", 0.8378, 0.25, 0.0272], ["Sb", "2e", 0.8479, 0.25, 0.4515], ["S", "2e", 0.0099, 0.25, 0.6088], ["S", "2e", 0.026, 0.25, 0.8923], ["S", "2e", 0.261, 0.25, 0.4617], ["S", "2e", 0.3926, 0.25, 0.0434], ["S", "2e", 0.5409, 0.25, 0.3172], ["S", "2e", 0.7386, 0.25, 0.7524], ["S", "2e", 0.7467, 0.25, 0.1744]], "relaxed_in": "r²SCAN+rVV10", "starting_structure": "a guess, made by putting other elements into another crystal's structure, and relaxing or resizing it with learned potentials"}, "ground_state": {"method": "r²SCAN+rVV10", "program": "dft", "energy_above_hull_meV_per_atom": 25, "magnetic_order": "none"}, "notes_on_the_results": {"notes": ["ε∞ is 11.03 and ε₀ is 49.7, and 1/ε∞ − 1/ε₀, as a mean over directions, is 0.0673. The longitudinal polar modes that screen most lie between 14 and 40 meV.", "Electrons, at the zone-boundary point k = (0.5, 0, 0): the conductivity mass is 0.36, and α uses ⟨√m⟩² = 0.46. Summed over the polar modes, α is 1.11, and with a mean phonon of 25 meV the length √(ħ/2mω) is 18.3 Å. The polaron is bound by 27.6 meV, and its mass is 0.47. With the band's anisotropy, the coupling is taken to add to the polaron's mass as α = 1.41 would in a round band. By direction and band, the masses run from about 0.16 to 1.2 or more, so one mass stands for them only roughly.", "Holes, at Γ: the conductivity mass is 1.1, and α uses ⟨√m⟩² = 1.3. Summed over the polar modes, α is 1.88, and with a mean phonon of 24 meV the length √(ħ/2mω) is 10.9 Å. The polaron is bound by 47.1 meV, and its mass is 1.8. With the band's anisotropy, the coupling is taken to add to the polaron's mass as α = 2.41 would in a round band. By direction and band, the masses run from about 0.63 to 4.0 or more, so one mass stands for them only roughly.", "With so narrow a calculated gap, ε∞ and a light band's mass can be far off, and the polarons' values with them.", "The remaining notes are on the crystal's structure and ground state.", "Learned potentials relaxed some other structures of this formula and put them higher, and DFT didn't calculate them, so one may still be lower."]}, "run_times": {"this_property": ["r²SCAN+rVV10 finite-difference Γ-point phonons with their ground state (24 atoms, 42 k-points): 5.1 min on 16 vCPUs (AMD EPYC).", "r²SCAN DFPT permittivity and Born charges with their ground state (24 atoms, 42 k-points, further k-points of its own for the field's response): 2.0 min on 16 vCPUs (AMD EPYC).", "r²SCAN+rVV10 single point with band energies, 2 runs (24 atoms, 18 k-points, bands at 105 k-points): 37 to 49 s each on 16 vCPUs (Intel Xeon).", "Together these used 2.3 vCPU-hours."]}}